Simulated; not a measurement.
{"formula": "In2Se", "space_group": "Cmcm", "property": "plasma frequency and Fermi velocity", "method": {"name": "r²SCAN+rVV10", "program": "The DFT code and BoltzTraP2 26.3.1", "known_error": "In our tests on 28 metals, its plasma frequencies missed the measured ones by 13% in the median and were mostly too high, most of all in the magnets Fe and FeSn, at 1.7 and 2.6 times the measured."}, "notes": ["BoltzTraP2 interpolated the bands from 228 irreducible k-points. The sums over the Fermi surface are at 300 K, without spin–orbit coupling. The plasma frequency is Drude's, unscreened. All electrons are taken to have one mean free path λ, which isn't calculated. Correlations that make electrons heavier are left out."], "structure": {"cell": {"a": 4.102, "b": 12.685, "c": 6.046}, "sites": [["In", "4c", 0, 0.0151, 0.25], ["In", "4c", 0, 0.3334, 0.25], ["Se", "4c", 0, 0.6768, 0.25]], "relaxed_in": "r²SCAN+rVV10", "starting_structure": "a calculated one from the Alexandria database"}, "values": {"plasma_frequency_eV": 3.84, "rms_fermi_velocity_1e5_m_per_s": 8.18, "resistivity_times_mean_free_path_1e-16_ohm_m2": 29.2, "lowest_plasma_frequency_eV": 2.96, "highest_plasma_frequency_eV": 4.53, "resistivity_times_mean_free_path_along_best_axis_1e-16_ohm_m2": 22.9, "resistivity_times_mean_free_path_along_worst_axis_1e-16_ohm_m2": 43.4}, "ground_state": {"method": "r²SCAN+rVV10", "program": "dft", "energy_above_hull_meV_per_atom": 35, "magnetic_order": "none"}, "notes_on_the_results": {"notes": ["The plasma frequency is 4.53 eV along c, 3.87 along a and 2.96 along b, with a root mean square of 3.84. On their own k-mesh, these sums have 0.22 states per eV and atom at the Fermi level.", "The resistivity times λ is 22.9 × 10⁻¹⁶ Ω m² along c, 27.9 along a and 43.4 along b, with a harmonic mean of 29.2."]}, "run_times": {"this_property": ["r²SCAN+rVV10 single point with band energies (6 atoms, 320 k-points, bands at 99 k-points): 17 s on 4 vCPUs (AMD EPYC).", "r²SCAN+rVV10 single point with band energies, 2 runs (6 atoms, 320 k-points): 9 s (bands at 320 k-points) and 10 s (bands at 228 k-points) on 16 vCPUs (AMD EPYC).", "BoltzTraP2, band interpolation and Boltzmann transport, 2 runs (6 atoms, 4 bands): 10 s (99 irreducible k-points) and 10 s (228 irreducible k-points) on 4 vCPUs (AMD EPYC).", "Together these used 7.5 vCPU-minutes."]}}